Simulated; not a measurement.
{"formula": "Ga2O3", "space_group": "Pbcn", "property": "point defect", "of": {"defect": "O vacancy", "site": ["O", "4c", 0, 0.9525, 0.25]}, "method": {"name": "r²SCAN supercell at one k-point, searched from several starting structures in PBEsol, corrected for its size, and set against HSE06's band edges", "program": "VASP 6.6.1, with our DFT code for the band edges and the permittivity, and pydefect 0.10.1 for the correction", "known_error": "Seven anion vacancies' levels were 0.6 eV from measured ones on average; formation energies were 0.5 eV off for Schottky and Frenkel pairs, nearly all in halides, and a like calculation of neutral oxygen vacancies was 0.8 eV off."}, "notes": ["The remaining notes are on the crystal's structure and ground state.", "The gap in r²SCAN is typically 20 to 30% too narrow, by our tests."], "caution": "Some of these results are doubtful; see the notes after them.", "structure": {"cell": {"a": 7.351, "b": 4.996, "c": 5.11}, "sites": [["Ga", "8d", 0.1138, 0.2473, 0.0286], ["O", "4c", 0, 0.9525, 0.25], ["O", "8d", 0.1538, 0.3925, 0.3971]], "relaxed_in": "r²SCAN", "starting_structure": "a calculated one from the Materials Cloud three-dimensional crystals database, as copied in the data set Massive Atomic Diversity"}, "values": {"host_band_gap_eV": 4.3, "stable_charges": null, "transition_levels": [{"charges": "+2/+1", "above_valence_band_eV": null, "below_conduction_band_eV": null}], "formation_energy_with_fermi_level_at_valence_band_top_eV": {"+2": -5.17, "+1": null}, "formation_energy_with_fermi_level_in_mid_gap_eV": -0.88, "growth_for_these_energies": {"favours_the_defect": "most", "chemical_potentials_from_elements_at_0_K_eV": {"O": -2.97}, "in_equilibrium_with": ["solid GaO from our own calculations"]}, "opposite_growth": {"chemical_potentials_from_elements_at_0_K_eV": {"O": -1.1}, "in_equilibrium_with": ["O₂ gas at 1000 K and 1 bar"], "adds_to_formation_energy_eV": 1.87}}, "ground_state": {"method": "r²SCAN", "program": "our DFT code", "energy_above_hull_meV_per_atom": 77, "magnetic_order": "none"}, "notes_on_the_results": {"notes": ["Charges from +2 to 0 were calculated, in a supercell of 80 atoms whose images lie 10.0 Å apart. There, at one mean-value k-point, away from Γ, VASP relaxed seven defect structures with PBEsol, and then, with r²SCAN, the best at each charge that the defect held. A relaxation stops, often at its first step in the second functional, once it is predicted to gain under 4 meV more in the first or 8 meV in the second, and that gain is counted. One that runs out of steps may have up to 50 meV left. The size correction (after Kumagai and Oba) uses a static permittivity of 13.2 to 19.3 by axis. Of two sites it is on the one that is lowest at a charge of +2, by 0.69 eV in PBEsol. Its other charges were started only there, and on another site its levels may differ.", "Aligned by the mean electrostatic potential, HSE06's valence-band top lies 0.80 eV below r²SCAN's, and its conduction-band bottom 0.26 eV above r²SCAN's, whose gap is 3.24 eV with the supercell's settings. Unless it is said below, a deep level stays put while those edges move, so its depth changes by that edge's shift.", "The level (+2/+1) isn't settled: at a charge of +1, the search for a trapped electron found only one that has at most a quarter of its orbital on any one atom, and whose depth this method can't give. Whatever that state's energy, the charges +2 and 0 cross 3.65 eV above the valence-band top and 0.65 eV below the conduction-band bottom.", "At a charge of +2, its 4 nearest Ga (at first 1.93 to 2.04 Å away) move about 0.2 Å outwards. At a charge of 0, its 4 nearest Ga (at first 1.93 to 2.04 Å away) move by up to 0.1 Å outwards and 0.3 Å inwards.", "No run was made at a negative charge, since the search stops where PBEsol shows no level of the defect's own for more electrons, so such a state isn't ruled out.", "These further numbers aren't settled. A state at a charge of +1 isn't counted, since a carrier might trap itself more deeply. If it is counted, then by r²SCAN's own states, at +2, +1 and 0, the metastable (+2/+1) lies 0.43 eV below the conduction-band bottom. At a charge of +1 the search for a trapped electron found one that is bound by 0.52 eV, but only 15% of it lies on its leading atom. The distortion that traps the electron costs 1.90 eV, so that its light would peak at 1.87 eV.", "Whether a charge more negative than +1 is stable isn't known, since that turns on an energy that this method can't give.", "These numbers aren't settled, and are only for information. The charges that came out stable are +2 and 0. With the Fermi level at the valence-band top, the formation energy came out at −0.93 eV or less at a charge of +1 and 2.12 eV at 0. A bound isn't a run's energy, but that of the next charge with a weakly bound carrier added. Counted from the valence-band top, the runs put the level (+2/0) at 3.65 eV.", "O₂ is taken as no richer than at 1000 K and 1 bar, and all else is at 0 K. With the Fermi level less than 2.59 eV above the valence-band top its energy is below zero, so it would form until it had pushed the Fermi level back.", "HSE06 often makes so wide a gap too narrow, by a few tenths of an eV or, in the widest, by over 2 eV, so levels may lie further from one edge or both than is given, and one just inside the true gap may be missed. The edges' error also passes into the formation energies of charged states, and of those with a shallow or localised carrier.", "The remaining notes are on the crystal's structure and ground state.", "The crystal lies 77 meV per atom above another structure of this formula, a measured one (COD 2004987) in space group C2/m."]}, "run_times": {"this_property": ["Our DFT code, r²SCAN single point (20 atoms, 75 k-points): 8 s on 4 vCPUs (AMD EPYC).", "Our DFT code, HSE06 single point with band energies (20 atoms, 36 k-points, bands at 4 k-points): 67 s on 16 vCPUs (AMD EPYC).", "Our DFT code, r²SCAN single point with band energies (20 atoms, 96 k-points, bands at 4 k-points): 11 s on 4 vCPUs (AMD EPYC).", "Our DFT code, r²SCAN DFPT Γ-point phonons, permittivity and Born charges with their ground state (20 atoms, 75 k-points, further k-points of its own for the field's response): 37 s on 16 vCPUs (AMD EPYC).", "pydefect, finite-size charge corrections, 13 runs: 2 to 3 s each on 4 vCPUs (AMD EPYC), summing to 28 s.", "Its runs, timed or not, include those on the perfect crystal, and any on an element, but not those behind its hull of competing phases."]}}